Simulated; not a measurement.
{"formula": "LiEu2(CN2)Br3", "space_group": "Fd-3m", "property": "surface energy and band edges", "of": {"face": "(3 1 1)", "terminations": ["Li (out of LiC3), with half a plane of Br at 0.32 Å, Br (out of EuBr) at 1.24 Å and Eu2Br2 at 1.44 Å beneath it as cut", "Eu (out of EuBr), with N at 0.15 Å, 2 N at 0.58 Å, Eu at 0.74 Å, half a plane of Br at 0.90 Å, 3 C (out of LiC3) at 1.22 Å and 2 Br at 1.53 Å beneath it as cut"]}, "method": {"name": "r²SCAN on a slab", "program": "dft"}, "notes": ["The cut isn't flat, but goes round some atoms.", "The cut breaks 11.5 Eu–Br (3.21 to 3.59 Å), 4.0 Eu–N (2.55 Å) and 4.0 Li–Br (2.77 Å) bonds per nm², for the two new faces together.", "The slab's two sides differ, so its energy and stress are their means, and any pair of numbers is in the order of the terminations.", "The slab is bare and stoichiometric. A learned potential (PET-OMat) chose its cut and starting positions, from which r²SCAN relaxed it, with its middle held.", "The remaining notes are on the crystal's structure and ground state.", "r²SCAN can make the volume of a compound of divalent Eu 5% too small.", "r²SCAN puts europium's filled 4f states too high, so the real gap may be much wider than r²SCAN's.", "r²SCAN can choose the wrong magnetic order, or give one to a crystal that really has none."], "values": {"mean_surface_energy_J_per_m2": null, "ionisation_energy_eV": null, "electron_affinity_eV": null}, "structure": {"origin_choice": 2, "cell": {"a": 14.504}, "sites": [["Li", "16c", 0, 0, 0], ["Eu", "32e", 0.2781, 0.2781, 0.2781], ["C", "16d", 0.5, 0.5, 0.5], ["N", "32e", 0.4512, 0.4512, 0.4512], ["Br", "48f", 0.3224, 0.125, 0.125]], "relaxed_in": "r²SCAN", "starting_structure": "a calculated one from the Materials Project", "slab": {"atoms": 180, "thickness_A": 21.9, "surface_cell": {"a": 10.26, "b": 17.76, "gamma": 106.8}}}, "ground_state": {"method": "r²SCAN", "program": "dft", "energy_above_hull_meV_per_atom": 0, "magnetic_order": "ferromagnetic"}, "notes_on_the_results": {"notes": ["The slab, or the cell that it's set against, may not have kept the crystal's state of spins and orbitals, since the slab has under a quarter of that cell's gap. More than 3.5 Å below the face, neighbouring atoms move 0.7 Å against each other as the slab relaxes, so it may no longer be a piece of this crystal. So its figures are unreliable, and none is given as a value."], "on_the_method": {"known_error": "None applies, since it gives no value."}}, "run_times": {"this_property": ["The learned potential PET-OMat, first guess at the structure, which DFT may not use (36 atoms): 9 s on 4 vCPUs (AMD EPYC).", "The learned potential PET-OMat, screening and relaxations of candidate slabs, 5 runs: from 7 s (at most 96 atoms) to 15 min (at most 200 atoms, 5 faces) on 16 vCPUs, summing to 33 min.", "r²SCAN relaxation in a fixed cell, 4 runs (spin-polarised, cell with vacuum): from 1.8 min (72 atoms, 4 k-points, 5 steps) to 5.7 min (108 atoms, 2 k-points, 8 steps) on 16 vCPUs (AMD EPYC), summing to 14 min.", "r²SCAN relaxation in a fixed cell, 2 runs (12 k-points, spin-polarised, cell with vacuum): 8.2 min (108 atoms, 5 steps) and 24 min (180 atoms, 10 steps) on 32 vCPUs (AMD EPYC).", "r²SCAN single point, 8 runs (spin-polarised): from 58 s (36 atoms, 48 k-points) to 12 min (180 atoms, 4 k-points, cell with vacuum) on 16 vCPUs (AMD EPYC), summing to 39 min.", "r²SCAN single point, 2 runs (36 atoms, spin-polarised): 36 s (16 k-points) and 52 s (24 k-points) on 4 vCPUs (AMD EPYC).", "r²SCAN single point, 4 runs (24 k-points, spin-polarised, cell with vacuum): from 10 min (108 atoms) to 61 min (180 atoms) on 32 vCPUs, summing to 2.6 h.", "r²SCAN single point with band energies (108 atoms, 4 k-points, bands at 8 k-points, spin-polarised, cell with vacuum): 5.9 min on 16 vCPUs (AMD EPYC).", "r²SCAN single point with band energies (36 atoms, 2×2×2 k-mesh, bands at 1 k-point, spin-polarised): 22 s on 4 vCPUs (AMD EPYC).", "r²SCAN single point with band energies (180 atoms, 24 k-points, bands at 14 k-points, spin-polarised, cell with vacuum): 48 min on 32 vCPUs (Intel Xeon).", "HSE06 single point, 2 runs (spin-polarised): 28 s (36 atoms, 2×2×2 k-mesh) and 7.5 min (72 atoms, 4 k-points, cell with vacuum) on 16 vCPUs (AMD EPYC).", "r²SCAN single point, with its SCF unconverged (108 atoms, 4 k-points, spin-polarised, cell with vacuum): 60 min on 16 vCPUs (AMD EPYC).", "r²SCAN single point, unfinished (108 atoms, 4 k-points, spin-polarised, cell with vacuum): 5.0 h on 32 vCPUs (AMD EPYC).", "Together these used 328 vCPU-hours.", "These runs were for 4 cuts of its faces together."]}}